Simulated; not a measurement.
{"formula": "C16H10CrO6S", "space_group": "P2_1/m", "property": "effective masses", "method": {"name": "r²SCAN+rVV10 without spin–orbit coupling or phonons, as the bare bands' conductivity masses, averaged over each edge's carriers at 300 K", "program": "The DFT code and BoltzTraP2 26.3.1"}, "notes": ["A carrier's mass is the harmonic mean over directions.", "The distance to the next band is the least at one k-point, among the states within 0.1 eV of the edge.", "A density-of-states mass gives the effective density of states at 300 K, and can lie under the conductivity mass where a band isn't parabolic.", "Values are capped at 50 mₑ. A heavier mass is only rough, and the interpolation's noise can make it far too light.", "Coordinates of k are in the reciprocal axes of the conventional cell.", "The remaining notes are on the crystal's structure and ground state.", "In a crystal of molecules, the gap in r²SCAN+rVV10 was typically 35 to 45% narrower than by G₀W₀ in our tests."], "caution": "Some of these results are doubtful; see the notes after them.", "values": {"electron_mass_mₑ": "over 50", "electron_masses_by_direction_mₑ": {"along b": 20, "at 19° from c": "over 50", "at 19° from the normal to the bc plane": "over 50"}, "electron_density_of_states_mass_mₑ": 20, "effective_density_of_conduction_states_at_300_K_per_cm3": 2.3e+21, "conduction_bottom_at": "near k = (0.5, 0.28, 0)", "distance_to_the_next_conduction_band_eV": 0.0, "hole_mass_mₑ": 9.0, "hole_masses_by_direction_mₑ": {"along b": 5.1, "at 3° from [101]": 8.4, "at 15° from [10−1]": "over 50"}, "hole_density_of_states_mass_mₑ": 6.4, "effective_density_of_valence_states_at_300_K_per_cm3": 4.1e+20, "valence_top_at": "zone-boundary point k = (0.5, 0, −0.5)", "distance_to_the_next_valence_band_eV": 0.0}, "structure": {"cell": {"a": 9.034, "b": 7.396, "c": 12.255, "beta": 106.5}, "sites": [["Cr", "2e", 0.2216, 0.25, 0.1521], ["H", "2e", 0.0777, 0.25, 0.5976], ["H", "2e", 0.1538, 0.25, 0.3962], ["H", "2e", 0.1808, 0.25, 0.807], ["H", "2e", 0.4628, 0.25, 0.8983], ["H", "2e", 0.6473, 0.25, 0.7839], ["H", "2e", 0.8354, 0.25, 0.1744], ["H", "4f", 0.1698, 0.6294, 0.7019], ["H", "4f", 0.4281, 0.6295, 0.8454], ["C", "2e", 0.0413, 0.25, 0.033], ["C", "2e", 0.2013, 0.25, 0.6378], ["C", "2e", 0.2593, 0.25, 0.7547], ["C", "2e", 0.2707, 0.25, 0.451], ["C", "2e", 0.3045, 0.25, 0.5708], ["C", "2e", 0.3997, 0.25, 0.4123], ["C", "2e", 0.4103, 0.25, 0.2966], ["C", "2e", 0.4195, 0.25, 0.8064], ["C", "2e", 0.4662, 0.25, 0.6244], ["C", "2e", 0.5241, 0.25, 0.7427], ["C", "2e", 0.6155, 0.25, 0.2043], ["C", "2e", 0.7889, 0.25, 0.2473], ["C", "4f", 0.1394, 0.0636, 0.2225], ["C", "4f", 0.2964, 0.0768, 0.0685], ["O", "2e", 0.558, 0.25, 0.3029], ["O", "2e", 0.9299, 0.25, 0.9581], ["O", "4f", 0.0879, 0.5505, 0.2636], ["O", "4f", 0.3287, 0.5221, 0.0065], ["S", "2e", 0.5702, 0.25, 0.5262]], "relaxed_in": "r²SCAN+rVV10", "starting_structure": "a measured one from the Crystallography Open Database"}, "ground_state": {"method": "r²SCAN+rVV10", "program": "dft", "energy_above_hull_meV_per_atom": 354, "magnetic_order": "none"}, "notes_on_the_results": {"notes": ["The conduction band comes within 0.02 eV of its bottom at the zone-boundary point k = (0.5, 0, −0.5) too.", "Electrons, whose edge lies at a point near k = (0.5, 0.28, 0): 20.0 mₑ along b, 450 at 19° from c and 760 at 19° from the normal to the bc plane, with a harmonic mean of 56. Their band comes within 0.02 eV of that edge at the zone-boundary point k = (0.5, 0, −0.5), where the gap counts as direct. Their density-of-states mass, with all bands and valleys, is 20.1 mₑ. At the edge's own wavevector, the next band lies 0.05 eV higher. Among the states within 0.1 eV of the edge, that vertical distance falls to zero.", "Holes, whose edge lies at the zone-boundary point k = (0.5, 0, −0.5): 5.10 mₑ along b, 8.40 at 3° from [101] and 54 at 15° from [10−1], with a harmonic mean of 9.00. Their density-of-states mass, with all bands and valleys, is 6.40 mₑ. At the edge's own wavevector, the next band lies 0.07 eV lower. Among the states within 0.1 eV of the edge, that vertical distance falls to zero.", "The interpolation failed our checks on a uniform k-mesh of 72 points, so these masses are from one of 200, with any finer points near the band edges.", "A check of the slopes at some points suggests that the interpolation makes the electrons about 12% too heavy.", "The remaining notes are on the crystal's structure and ground state.", "Its volume ends 8% smaller than in the measured structure from which it began. The calculation leaves out thermal and zero-point expansion."], "on_the_method": {"known_error": "We have no test on crystals of molecules or on bands as narrow as its electrons' and holes', whose masses depend strongly on the functional, and whose real carriers often hop as small polarons."}}, "run_times": {"this_property": ["r²SCAN+rVV10 single point with band energies, 11 runs (68 atoms, 12 k-points): from 10 s (bands at 26 k-points) to 4.4 min (bands at 320 k-points) on 16 vCPUs, summing to 25 min.", "BoltzTraP2, band interpolation and Boltzmann transport, 2 runs (68 atoms, 9 bands): 3 s (194 irreducible k-points) and 6 s (817 irreducible k-points) on 4 vCPUs (AMD EPYC).", "Together these used 6.6 vCPU-hours."]}}